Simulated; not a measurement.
{"formula": "K2WSe4", "space_group": "Pnma", "property": "refractive index and optical absorption", "method": {"name": "r²SCAN+rVV10 by independent particles, moved to HSE06's gap, without excitons, local fields, phonons or spin–orbit coupling", "program": "dft", "known_error": "In our tests on 54 crystals with direct gaps over 1.2 eV, it missed the refractive index measured below the gap by 3% on average, while Abbe numbers were about a quarter too high, and absorption near the edge was often only half the measured."}, "notes": ["If p, d or f levels of W form a band edge, spin–orbit coupling mixes them, which can brighten a weak or forbidden transition, though not one that parity forbids, and can shrink the spread between polarisations.", "The onsets share the error of HSE06's gap. In our tests on 150 semiconductors to which it gave 1 to 4 eV, HSE06 missed the measured gap by 0.3 eV on average, and was up to about 1 eV too narrow in ionic ones.", "The remaining notes are on the crystal's structure and ground state.", "The gap in r²SCAN+rVV10 is typically 20 to 30% too narrow, by our tests."], "caution": "Some of these results are doubtful; see the notes after them.", "structure": {"cell": {"a": 9.687, "b": 7.112, "c": 12.518}, "sites": [["K", "4c", 0.0516, 0.25, 0.1553], ["K", "4c", 0.3402, 0.25, 0.8828], ["W", "4c", 0.2506, 0.25, 0.5655], ["Se", "4c", 0.2213, 0.25, 0.3818], ["Se", "4c", 0.4839, 0.25, 0.6128], ["Se", "8d", 0.142, 0.5102, 0.6361]], "relaxed_in": "r²SCAN+rVV10", "starting_structure": "a measured one from the Crystallography Open Database"}, "values": {"refractive_index_at_long_wavelengths": 2.47, "electronic_permittivity": 6.09, "refractive_index_at_589_nm": 3.09, "refractive_index_at_589_nm_by_polarisation": {"along a": 2.84, "along b": 3.27, "along c": 3.14}, "birefringence_at_long_wavelengths": 0.093, "birefringence_at_589_nm": 0.437, "abbe_number": null, "onset_of_direct_absorption_at_1_per_μm_eV": 2.04, "onset_above_band_gap_eV": 0.22, "onset_of_direct_absorption_at_10_per_μm_eV": 2.35, "direct_absorption_at_589_nm_per_μm": 1.8, "efficiency_of_an_ideal_solar_cell_0.5_μm_thick_by_direct_absorption_percent": 19.7}, "ground_state": {"method": "r²SCAN+rVV10", "program": "dft", "energy_above_hull_meV_per_atom": 0, "magnetic_order": "none"}, "notes_on_the_results": {"notes": ["Every transition is moved up by 0.44 eV, which makes the least direct gap 1.81 eV, as in HSE06. That is also its band gap.", "The transition across r²SCAN+rVV10's least direct gap, at Γ, is forbidden or nearly so: its Kane energy 2|p|²/m is under 0.01 eV. The first transition at that point whose mean Kane energy is 1 eV or more lies 0.37 eV higher.", "Some polarisation reaches 1 per μm at 1.97 eV, and at 2.33 eV all of them do, a spread of 0.36 eV. By axis, it is first reached at 2.33 eV along a, 1.97 eV along b and 2.16 eV along c.", "Up to 9 eV, the mean ε₂, smoothed by 0.1 eV, has peaks of 7.6 at 2.7 eV, 7.1 at 4.1 eV and 4.4 at 7.0 eV.", "Light of 589 nm lies above the direct gap, so the index there is the real part of a complex one, which we haven't tested and which can change fast with the wavelength. The mean index rises by 0.4961 from 656 to 486 nm, for an Abbe number of 4.2, which doesn't count, since the crystal absorbs at or near those wavelengths.", "Sunlight (AM1.5G) offers 19.3 mA/cm² above the band gap of 1.81 eV, of which a film 500 nm thick on a mirror, with no reflection at its front, absorbs 14.2. With only the radiative loss of a perfect absorber with that gap, a film's efficiency would be 19.7%."]}, "run_times": {"this_property": ["HSE06 single point with band energies (28 atoms, 12 k-points, bands at 6 k-points): 58 s on 32 vCPUs (AMD EPYC).", "r²SCAN+rVV10 single point with independent-particle optics (28 atoms, 24 k-points, 362 bands, k·p interpolation between the k-points): 59 s on 16 vCPUs (AMD EPYC).", "r²SCAN+rVV10 single point with independent-particle optics (28 atoms, 24 k-points, 1 k-point for the optics, 65 empty bands): 38 s on 16 vCPUs (AMD EPYC).", "Together these used 57 vCPU-minutes."]}}